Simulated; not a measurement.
{"formula": "SrEr2Se4", "space_group": "Pnma", "property": "refractive index and optical absorption", "method": {"name": "r²SCAN+rVV10 by independent particles, moved to HSE06's gap, without excitons, local fields, phonons or spin–orbit coupling", "program": "our DFT code", "known_error": "We have no test with 4f electrons held in the core, and in our tests on 54 other crystals with direct gaps over 1.2 eV, it missed the refractive index measured below the gap by 3% on average."}, "notes": ["The 4f electrons of Er are held in the core, so every transition from or to them is missing, and the real crystal can absorb light below these onsets.", "The onsets share the error of HSE06's gap. In our tests on six semiconductors with 4f electrons in the core, HSE06's gap was narrower than the measured one, mostly an edge of absorption, by 0.35 eV on average and by up to 0.6.", "The remaining notes are on the crystal's structure and ground state.", "Er is calculated as trivalent, with its 4f electrons held in the core, so their moment and levels are left out. Its PAW file is pslibrary's, regenerated with an added f projector that was set by agreement with VASP.", "The gap in r²SCAN+rVV10 is typically 20 to 30% too narrow, by our tests."], "structure": {"cell": {"a": 12.456, "b": 4.083, "c": 14.763}, "sites": [["Sr", "4c", 0.2402, 0.25, 0.1657], ["Er", "4c", 0.0622, 0.25, 0.3895], ["Er", "4c", 0.0829, 0.25, 0.9021], ["Se", "4c", 0.0904, 0.25, 0.5772], ["Se", "4c", 0.2948, 0.25, 0.83], ["Se", "4c", 0.3709, 0.25, 0.5299], ["Se", "4c", 0.4732, 0.25, 0.2843]], "relaxed_in": "r²SCAN+rVV10", "starting_structure": "a calculated one from the Materials Project"}, "values": {"refractive_index_at_long_wavelengths": 2.49, "electronic_permittivity": 6.22, "refractive_index_at_589_nm": 2.67, "refractive_index_at_589_nm_by_polarisation": {"along a": 2.63, "along b": 2.7, "along c": 2.69}, "birefringence_at_long_wavelengths": 0.053, "birefringence_at_589_nm": 0.074, "abbe_number": null, "onset_of_direct_absorption_at_1_per_μm_eV": 2.96, "onset_above_band_gap_eV": 0.79, "onset_of_direct_absorption_at_10_per_μm_eV": 3.58, "direct_absorption_at_589_nm_per_μm": 0, "efficiency_of_an_ideal_solar_cell_0.5_μm_thick_by_direct_absorption_percent": 5.4}, "ground_state": {"method": "r²SCAN+rVV10", "program": "our DFT code", "energy_above_hull_meV_per_atom": 0, "magnetic_order_without_4f_moments": "none"}, "notes_on_the_results": {"notes": ["Every transition is moved up by 0.41 eV, which makes the least direct gap 2.16 eV, as in HSE06. That is also its band gap.", "The transition across r²SCAN+rVV10's least direct gap, at Γ, is forbidden or nearly so: its Kane energy 2|p|²/m is under 0.01 eV. The first transition at that point whose mean Kane energy is 1 eV or more lies 0.99 eV higher.", "Direct absorption that is under 1 per μm, but can still matter in a thick piece, begins at the least direct gap of 2.16 eV.", "Some polarisation reaches 1 per μm at 2.76 eV, and at 3.07 eV all of them do, a spread of 0.31 eV. By axis, it is first reached at 2.98 eV along a, 3.07 eV along b and 2.76 eV along c.", "Up to 9 eV, the mean ε₂, smoothed by 0.1 eV, has peaks of 9.8 at 4.3 eV and 8.5 at 6.8 eV.", "The mean index rises by 0.1652 from 656 to 486 nm, for an Abbe number of 10.1, which doesn't count, since the crystal absorbs at or near those wavelengths.", "Sunlight (AM1.5G) offers 11.3 mA/cm² above the band gap of 2.16 eV, of which a film 500 nm thick on a mirror, with no reflection at its front, absorbs 3.2. With only the radiative loss of a perfect absorber with that gap, a film's efficiency would be 5.4%."]}, "run_times": {"this_property": ["Our DFT code, HSE06 single point with band energies (28 atoms, 12 k-points, bands at 3 k-points): 5.1 min on 32 vCPUs (AMD EPYC).", "Our DFT code, r²SCAN+rVV10 single point with independent-particle optics (28 atoms, 24 k-points, 386 bands, k·p interpolation between the k-points): 7.3 min on 4 vCPUs (AMD EPYC).", "Our DFT code, r²SCAN+rVV10 single point with independent-particle optics (28 atoms, 24 k-points, 1 k-point for the optics, 110 empty bands): 44 s on 16 vCPUs (AMD EPYC).", "Together these used 3.4 vCPU-hours."]}}